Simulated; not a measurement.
{"formula": "AgCuF4", "space_group": "I4/mcm", "property": "plasma frequency and Fermi velocity", "method": {"name": "r²SCAN+U (U = 3 eV on Cu)", "program": "The DFT code and BoltzTraP2 26.3.1", "known_error": "In our tests on 28 metals, its plasma frequencies missed the measured ones by 13% in the median and were mostly too high, most of all in the magnets Fe and FeSn, at 1.7 and 2.6 times the measured."}, "notes": ["BoltzTraP2 interpolated the bands from 153 irreducible k-points. The sums over the Fermi surface are at 300 K, without spin–orbit coupling. The plasma frequency is Drude's, unscreened. All electrons are taken to have one mean free path λ, which isn't calculated. Correlations that make electrons heavier are left out.", "These figures depend on the U, and this method can leave a real Mott insulator metallic.", "These are the figures of the magnetic order that is given, and can change much with that order.", "The remaining notes are on the crystal's structure and ground state.", "r²SCAN+U can choose the wrong magnetic order, or give one to a crystal that really has none."], "caution": "The crystal's structure or ground state is in some doubt; see the notes after the results.", "structure": {"cell": {"a": 5.32, "c": 10.309}, "sites": [["Ag", "4a", 0, 0, 0.25], ["Cu", "4d", 0, 0.5, 0], ["F", "16l", 0.1808, 0.6808, 0.1253]], "relaxed_in": "r²SCAN+U (U = 3 eV on Cu)", "starting_structure": "a calculated one from the Open Quantum Materials Database"}, "values": {"plasma_frequency_eV": 1.32, "rms_fermi_velocity_1e5_m_per_s": 1.14, "resistivity_times_mean_free_path_1e-16_ohm_m2": 35.5, "lowest_plasma_frequency_eV": 1.24, "highest_plasma_frequency_eV": 1.46, "resistivity_times_mean_free_path_along_best_axis_1e-16_ohm_m2": 31.1, "resistivity_times_mean_free_path_along_worst_axis_1e-16_ohm_m2": 38.2, "spin_polarisation_of_current_percent": 100}, "ground_state": {"method": "r²SCAN+U", "program": "dft", "energy_above_hull_meV_per_atom": 93, "magnetic_order": "ferrimagnetic", "kind_of_order_is_decided_in_this_method": false}, "notes_on_the_results": {"notes": ["The plasma frequency is 1.24 eV in the ab plane and 1.46 along c, with a root mean square of 1.32.", "The resistivity times λ is 38.2 × 10⁻¹⁶ Ω m² in the ab plane and 31.1 along c, with a harmonic mean of 35.5.", "The mean plasma frequency is 0.00 eV for the spin of the positive moments and 1.32 eV for the spin of the negative moments, which add in squares. In these sums the two spins have 0.00 and 0.63 states per eV and atom. With one relaxation time, the current's spin polarisation is 100%, in favour of the spin of the negative moments.", "The remaining notes are on the crystal's structure and ground state.", "The magnetic order is undecided, since the lowest states are too close to rank with confidence.", "The crystal comes out as a metal with its U, which suits insulators: a U favours moments, and an order of charges or orbitals that would open a gap can be missed."]}, "run_times": {"this_property": ["r²SCAN+U single point with band energies, 3 runs (12 atoms, 600 k-points, spin-polarised): from 13 s (bands at 66 k-points) to 22 s (bands at 320 k-points) on 16 vCPUs (AMD EPYC), summing to 51 s.", "BoltzTraP2, band interpolation and Boltzmann transport, 2 runs (12 atoms, 8 bands): 4 s (66 irreducible k-points) and 5 s (153 irreducible k-points) on 4 vCPUs (Intel Xeon).", "Together these used 14 vCPU-minutes."]}}